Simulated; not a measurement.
{"formula": "Cr3AlC", "space_group": "Pm-3m", "property": "orbital make-up of the electronic states", "method": {"name": "r²SCAN, with Löwdin's projections of the states", "program": "our DFT code", "known_error": "In our tests on 61 crystals, our DFT code and VASP agreed within 0.05 eV on a centre and 1 point on a share nine times in ten, but another choice of orbitals often changes a share by 10 to 60% of itself, and typically moves a centre by 0.1 eV, or by 0.3 for an early metal's d and 0.7 for a metal's p."}, "notes": ["Our DFT code projects the states on free atoms' orbitals, made orthogonal by Löwdin's method, and our own script averages over energy, so counts and shares are approximate.", "A shell's centre is the mean energy of the middle 80% of its filled states, over all its element's atoms, and its marks are the means around their 10% and 90% points. Its count includes its share of the bonds, so a formally empty shell has one too.", "Energies are from the Fermi level, and states are counted down to −17 eV. A shell may have gaps between its marks, so its centre is a mean and needn't be a level. Weight in a distant band can pull a mark far out, and the centre too.", "Densities of states are of both spins, and are converged to about 5%, except beside narrow peaks and in dips. Those at the Fermi level are averaged over about 0.1 eV, so beside a steep edge they take in its tail.", "The rest of the states lies in shells that aren't named, such as most elements' outer s, or in no orbital, as between the atoms. Most metals' empty p shells aren't projected on, so their neighbours' counts and shares take in part of that weight.", "The remaining notes are on the crystal's structure and ground state.", "r²SCAN puts the magnetic metals Cr, Fe and Co too low in energy beside many of their compounds, so one that has been made can seem unstable, most of all where that element is among its competing phases.", "r²SCAN can give a metal moments that are too large, or that the real one lacks, and can choose the wrong order."], "structure": {"cell": {"a": 3.945}, "sites": [["Cr", "3c", 0, 0.5, 0.5], ["Al", "1a", 0, 0, 0], ["C", "1b", 0.5, 0.5, 0.5]], "relaxed_in": "r²SCAN", "starting_structure": "a calculated one from the Alexandria database"}, "values": {"filled_shells": {"Cr 3d": {"electrons_per_atom": 5.1, "centre_eV": -2.23, "lower_mark_eV": -5.5, "upper_mark_eV": -0.6}, "Al 3p": {"electrons_per_atom": 2.3, "centre_eV": -2.94, "lower_mark_eV": -6.0, "upper_mark_eV": -1.5}, "C 2p": {"electrons_per_atom": 3.3, "centre_eV": -4.82, "lower_mark_eV": -6.7, "upper_mark_eV": -3.0}}, "states_at_the_fermi_level_per_eV_per_atom": 0.39, "mean_states_per_eV_per_atom_in_ranges_from_the_fermi_level": {"−1.5 to 0 eV": 0.88, "−0.3 to 0 eV": 0.37, "0 to 0.3 eV": 0.43, "0 to 1.5 eV": 0.75}, "shares_at_the_fermi_level_percent": {"Cr 3d": 95, "C 2p": 1, "the rest": 3}, "states_at_the_fermi_level_per_eV_per_atom_of_its_element": {"Cr 3d": 0.62, "Al 3p": 0.006, "C 2p": 0.02}}, "ground_state": {"method": "r²SCAN", "program": "our DFT code", "energy_above_hull_meV_per_atom": 86, "magnetic_order": "ferromagnetic"}, "notes_on_the_results": {"notes": ["Within 1.5 eV of the Fermi level the density of states, per eV and atom and averaged over about 0.1 eV, is highest (1.48) at −0.70 eV. It stays above half of that from −1.93 to −0.48 eV, which reaches beyond those 1.5 eV. Within 1.5 eV of the Fermi level it is lowest (0.37) at −0.20 eV."]}, "run_times": {"this_property": ["Our DFT code, r²SCAN single point with density of states (5 atoms, 9×9×9 k-mesh, 17×17×17 k-mesh for the density of states, spin-polarised): 20 s on 4 vCPUs (AMD EPYC)."]}}